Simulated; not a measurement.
{"formula": "La2PbSb", "space_group": "Cmcm", "property": "relaxed structure and formation energy", "method": {"name": "r²SCAN+rVV10", "program": "our DFT code"}, "notes": ["A learned potential took the relaxation's first steps, and DFT finished it. No distortion of lower symmetry was looked for, except any that an order of spins or orbitals brings, so the crystal may be unstable against one.", "The values with spin–orbit coupling rest on a further run, with no atom moved. All the others leave it out. In our tests on six compounds, our DFT code and VASP differed by 0.01 eV per atom on average in the coupling's effect on the formation energy.", "The hull is built from a list of measured and predicted phases of these elements, in the same method. Most of those were relaxed by a learned potential and then loosely by DFT, which in a few left the potential's cell as it was.", "Without spin–orbit coupling, which lowers free atoms of Tl, Pb, Bi and Po, the cohesive energy is too high.", "The states at the Fermi level are averaged over about 0.1 eV.", "A label such as La1 counts that element's sites, in the structure's order.", "The formation energy is relative to double hcp La, fcc Pb and rhombohedral Sb.", "Our list of phases has no other structure of this formula, so none was compared."], "structure": {"cell": {"a": 4.716, "b": 25.314, "c": 4.573}, "sites": [["La", "4c", 0, 0.0636, 0.25], ["La", "4c", 0, 0.3142, 0.25], ["Pb", "4c", 0, 0.4538, 0.25], ["Sb", "4c", 0, 0.1877, 0.25]], "relaxed_in": "r²SCAN+rVV10", "before_relaxation": {"source": "a calculated one from the Alexandria database", "space_group": "Cmcm", "cell": {"a": 4.739, "b": 25.426, "c": 4.588}, "sites": [["La", "4c", 0, 0.064, 0.25], ["La", "4c", 0, 0.3139, 0.25], ["Pb", "4c", 0, 0.4539, 0.25], ["Sb", "4c", 0, 0.1879, 0.25]]}}, "values": {"formation_energy_eV_per_atom": -1.154, "energy_above_hull_meV_per_atom": 3, "cohesive_energy_eV_per_atom": 4.74, "band_gap_eV": 0.0, "states_at_fermi_level_per_eV_per_atom": 0.52, "unenhanced_sommerfeld_coefficient_mJ_per_K2_per_mol_of_atoms": 1.24, "density_g_per_cm3": 7.38, "volume_Å3_per_atom": 34.12, "magnetic_order": "none", "formation_energy_with_spin_orbit_eV_per_atom": -1.175, "band_gap_with_spin_orbit_eV": 0.0, "states_at_fermi_level_with_spin_orbit_per_eV_per_atom": 0.54, "dimensions_of_bonding": 3, "is_polar": false, "nearest_neighbours_Å": {"La–Sb": 3.14, "Pb–Pb": 3.27}, "neighbours": {"La1": "1 Sb at 3.14 Å, 6 Pb (4 at 3.31 and 2 at 3.64 Å) and 2 La at 3.95 Å", "La2": "5 Sb (1 at 3.20 and 4 at 3.28 Å) and 1 Pb at 3.53 Å", "Pb": "2 Pb at 3.27 Å and 7 La (4 at 3.31, 1 at 3.53 and 2 at 3.64 Å)", "Sb": "6 La (1 at 3.14, 1 at 3.20 and 4 at 3.28 Å) [octahedron]"}, "lowest_mixture_of_other_formulas": [{"formula": "LaSb", "space_group": "Fm-3m", "share_of_atoms": 0.5, "formation_energy_eV_per_atom": -1.52, "structure_is_from": "the Materials Project"}, {"formula": "La4Pb3", "space_group": "I-43d", "share_of_atoms": 0.25, "formation_energy_eV_per_atom": -0.839, "structure_is_from": "the Materials Project"}, {"formula": "La3Pb4", "space_group": "Cmcm", "share_of_atoms": 0.25, "formation_energy_eV_per_atom": -0.752, "structure_is_by_analogy": true}], "energy_above_that_mixture_meV_per_atom": 3}, "notes_on_the_results": {"notes": ["The relaxed crystal is itself among the listed phases, one from Alexandria.", "No lower state came from starting with parallel or opposed spins."], "on_the_method": {"known_error": "On compounds with a large volume per atom in our tests, it missed measured formation enthalpies by 0.06 eV per atom and volumes by 1.7% on average. Its competing phases and elements may have used any of our builds. Put on one zero, their energies agreed within 0.13 meV per atom in nine of ten, but about one magnetic run in fifty ended in another state."}}, "run_times": {"relaxation_and_ground_state": ["The learned potential PET-MAD, first guess at the structure, which DFT may not use (8 atoms): 9 s on 4 vCPUs (Intel Xeon).", "Our DFT code, r²SCAN+rVV10 single point, 8 runs (8 atoms): from 11 s (120 k-points, light settings) to 35 s (120 k-points, spin-polarised, light settings) on 4 vCPUs (Intel Xeon), summing to 3.0 min.", "Our DFT code, r²SCAN+rVV10 single point, 5 runs: from 11 s (8 atoms, 324 k-points) to 21 s (16 atoms, 80 k-points, spin-polarised, light settings) on 16 vCPUs (Intel Xeon), summing to 81 s.", "Our DFT code, r²SCAN+rVV10 relaxation (8 atoms, 128 k-points, 7 steps): 10 s on 16 vCPUs (Intel Xeon).", "Our DFT code, r²SCAN+rVV10 single point with band energies (8 atoms, 243 k-points, bands at 152 k-points): 14 s on 16 vCPUs (Intel Xeon).", "Our DFT code, r²SCAN+rVV10 single point with density of states (8 atoms, 72 k-points, 576-point k-mesh for the density of states): 13 s on 16 vCPUs (Intel Xeon).", "Our DFT code, r²SCAN+rVV10+SOC single point with density of states (8 atoms, 72 k-points, 576-point k-mesh for the density of states): 51 s on 16 vCPUs (Intel Xeon).", "Together these used 58 vCPU-minutes."]}}